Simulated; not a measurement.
{"formula": "ZnBeTe2", "space_group": "Pmc2_1", "property": "piezoelectric response", "method": {"name": "r²SCAN+rVV10, from the Berry phases and stresses of strained cells, the Born charges and the vibrations at Γ, at 0 K, with the response to a field in r²SCAN", "program": "dft", "known_error": "In our tests of r²SCAN on three crystals like wurtzite, d₃₃ was 2 to 20% from the measured one, and a soft crystal's coefficients, or those whose electrons' and atoms' parts largely cancel, can be much further off."}, "notes": ["The coefficients are the independent ones of one domain, in Voigt's notation, with x along a and y in the plane of a and b. e is for a held strain, and d for a free crystal. Both change sign in the inverted crystal.", "The values leave out spin–orbit coupling.", "The remaining notes are on the crystal's structure and ground state.", "The gap in r²SCAN+rVV10 is typically 20 to 30% too narrow, by our tests.", "With spin–orbit coupling a gap in r²SCAN+rVV10 is usually too narrow, so it needn't be nearer the real one than the gap without."], "caution": "Some of these results are doubtful; see the notes after them.", "structure": {"cell": {"a": 4.118, "b": 7.172, "c": 6.815}, "sites": [["Zn", "2a", 0, 0.1702, 0], ["Be", "2b", 0.5, 0.3381, 0.4963], ["Te", "2a", 0, 0.1796, 0.385], ["Te", "2b", 0.5, 0.3486, 0.8568]], "relaxed_in": "r²SCAN+rVV10", "starting_structure": "a calculated one from the Alexandria database"}, "values": {"largest_longitudinal_e_C_per_m2": 0.19, "largest_longitudinal_d_pC_per_N": 1.8, "largest_shear_d_pC_per_N": 2.0, "size_of_hydrostatic_d_pC_per_N": 0.6, "largest_longitudinal_g_mV_m_per_N": 20.9, "largest_thickness_coupling_k2_percent": 0.3, "largest_shear_thickness_coupling_k2_percent": 0.2, "largest_clamped_film_e31f_C_per_m2": 0.08, "largest_harvesting_figure_GPa": 0.08, "e_C_per_m2": {"e15": 0.03, "e24": 0.02, "e31": 0.03, "e32": 0.04, "e33": -0.19}, "d_pC_per_N": {"d15": 1.1, "d24": 0.8, "d31": 0.5, "d32": 0.7, "d33": -1.8}, "elastic_constants_GPa": {"C11": 101, "C12": 37.5, "C13": 25.1, "C22": 104, "C23": 26.4, "C33": 123, "C44": 26.8, "C55": 26.3, "C66": 31.3}}, "ground_state": {"method": "r²SCAN+rVV10", "program": "dft", "energy_above_hull_meV_per_atom": 18, "magnetic_order": "none"}, "notes_on_the_results": {"notes": ["The longitudinal e is largest in size along c, at −0.19 C/m². Of that, −0.71 comes from the electrons with the atoms held, and +0.52 from the atoms' shifts.", "A plate's most nearly longitudinal thickness vibration has a coupling k² of up to 0.3%, with the plate's normal along c. Along it, the static permittivity with the cell held is 9.4, and the stiffness against stretching is 123 GPa. A shear thickness vibration's k² is up to 0.2%, with the normal along (x, y, z) = (0.00, 0.61, 0.79). Its motion is along (x, y, z) = (0.00, 0.87, −0.49), with an e of 0.08 C/m² in size and a stiffness at zero field of 41.2 GPa. The static permittivity along that normal is 9.3.", "In a film that its substrate holds in the plane, the transverse coefficient e₃₁,f, which is the charge on its faces for a stretch in the plane, is up to 0.08 C/m² in size, with the film's normal along c. With that normal, e₃₁,f is +0.08 C/m² for a stretch along (x, y, z) = (0.00, 1.00, 0.00), against +0.07 for one across that. Of the +0.08, +0.50 comes from the electrons with the atoms held, and −0.42 from the atoms' shifts. The harvesting figure e₃₁,f²/ε is up to 0.08 GPa, with the normal along (x, y, z) = (0.90, 0.00, 0.43), where the film's relative permittivity is 9.1.", "In size, the largest longitudinal d is 1.8 pC/N, along c. The largest voltage coefficient g of a plate with electrodes on its faces, which is d over the free crystal's permittivity, both along its normal, is 20.9 mV m/N, along c. The largest shear coefficient of any cut is 2.0 pC/N in size, with the field along (x, y, z) = (0.00, 0.54, 0.84), and the shear in a plane that contains the field. The hydrostatic coefficient, which is the polarisation that an equal pressure on all sides gives, is 0.6 pC/N in size. For a field along the polar axis, in whichever sense gives the larger result, the least of the three principal strain coefficients is −0.7 pC/N. That is no further from zero than its error of 0.8 pC/N, so its sign isn't settled.", "The electrons' and the atoms' parts largely cancel, so e and the figures that follow from it are rough."]}, "run_times": {"this_property": ["r²SCAN+rVV10 finite-difference Γ-point phonons with their ground state (8 atoms, 72 k-points): 88 s on 16 vCPUs (Intel Xeon).", "r²SCAN DFPT permittivity and Born charges with their ground state (8 atoms, 72 k-points, further k-points of its own for the field's response): 32 s on 16 vCPUs (AMD EPYC).", "r²SCAN+rVV10 single point with Berry-phase polarisation, 7 runs (8 atoms, 96 k-points): 21 to 25 s each on 4 vCPUs (Intel Xeon), summing to 2.8 min.", "Together these used 43 vCPU-minutes."]}}